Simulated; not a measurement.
{"formula": "Ga2Ge2O7", "space_group": "P2_1/c", "property": "lattice thermal conductivity", "of": {"temperature_K": 300}, "method": {"name": "harmonic phonons by finite displacements in r²SCAN", "program": "Our DFT code for the forces and phonopy 4.13 for the interpolation, with our own scripts for the force constants and sums", "known_error": "In our tests of r²SCAN, 11 of 136 crystals with a measured structure had an imaginary mode, and in 7 crystals whose lowest mode was at 20i to 73i cm⁻¹, VASP's lay within 9 cm⁻¹ of it."}, "notes": ["Wavevectors q are in the reciprocal axes of the conventional cell.", "The remaining notes are on the crystal's structure and ground state.", "The gap in r²SCAN is typically 20 to 30% too narrow, by our tests."], "caution": "Some of these results are doubtful; see the notes after them.", "structure": {"cell": {"a": 4.984, "b": 9.688, "c": 5.583, "beta": 103.08}, "sites": [["Ga", "4e", 0.3407, 0.1859, 0.6564], ["Ge", "4e", 0.1577, 0.6033, 0.323], ["O", "2a", 0, 0, 0], ["O", "4e", 0.1005, 0.2186, 0.3253], ["O", "4e", 0.3073, 0.5012, 0.1384], ["O", "4e", 0.42, 0.7096, 0.5006]], "relaxed_in": "r²SCAN", "starting_structure": "a calculated one from the Alexandria database"}, "values": {"conductivity_W_per_m_K": null}, "ground_state": {"method": "r²SCAN", "program": "our DFT code", "energy_above_hull_meV_per_atom": 56, "magnetic_order": "none"}, "notes_on_the_results": {"notes": ["No conductivity was calculated, since the Boltzmann equation needs every phonon to be real.", "There are imaginary modes at 1 of the 8 wavevectors that were calculated. The lowest calculated mode is 32i cm⁻¹ at q = (1/2, 0, 0). It has 83% of its kinetic energy on O and 15% on Ga. O moves furthest. So the crystal would distort at 0 K, unless zero-point motion prevents it. Heat can make such a structure stable, which harmonic phonons can't show.", "The remaining notes are on the crystal's structure and ground state.", "Another structure of this formula, one built by analogy in space group C2/c, lies 20 meV per atom below the crystal."]}, "run_times": {"this_property": ["Our DFT code, r²SCAN single point (22 atoms, 64 k-points): 22 s on 4 vCPUs (AMD EPYC).", "Our DFT code, r²SCAN single point, 158 runs: from 8 s (22 atoms, 64 k-points) to 31 s (44 atoms, 32 k-points) on 16 vCPUs (AMD EPYC), summing to 54 min.", "Our DFT code, r²SCAN DFPT permittivity and Born charges with their ground state (22 atoms, 40 k-points, further k-points of its own for the field's response): 25 s on 16 vCPUs (AMD EPYC).", "phonopy, phonon spectrum and thermal properties from given force constants (22 atoms): 25 s on 4 vCPUs (Intel Xeon).", "phonopy, phonon density of states from given force constants (22 atoms): 9 s on 4 vCPUs (Intel Xeon).", "Together these used 15 vCPU-hours."]}}